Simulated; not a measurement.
{"formula": "GeO2", "space_group": "P4_12_12", "property": "point defect", "of": {"defect": "Ga on Ge's site"}, "method": {"name": "HSE06 supercell at one k-point, with the atoms held where r²SCAN left them after a search in PBEsol, and corrected for its size", "program": "VASP 6.6.1, with our DFT code for the band gap and the permittivities, and pydefect 0.10.1 for the correction", "known_error": "Only two deep acceptors' levels were checked, which were 0.06 and 0.13 eV deeper than measured; it binds localised holes less deeply than our study in r²SCAN, by up to 2 eV in the widest gaps."}, "notes": ["Charges from +3 to −1 were calculated, in a supercell of 48 atoms whose images lie 10.0 Å apart. There, at one mean-value k-point, away from Γ, VASP relaxed 20 defect structures with PBEsol, and then, with r²SCAN, the best at each charge that the defect held. A relaxation stops, often at its first step in the second functional, once it is predicted to gain under 4 meV more in the first or 8 meV in the second, and that gain is counted. One that runs out of steps may have up to 50 meV left. The size correction (after Kumagai and Oba) uses a static permittivity of 4.7 to 5.7 by axis.", "No charge more negative than −1 was calculated, so any level at which this Ga takes electrons into its own s shell is missing. Only the nearest neighbours are listed, so longer bonds may be left out.", "The remaining notes are on the crystal's structure and ground state.", "The gap in r²SCAN is typically 20 to 30% too narrow, by our tests."], "caution": "Some of these results are doubtful; see the notes after them.", "values": {"host_band_gap_eV": 5.45, "stable_charges": null, "transition_levels": [{"charges": "+2/0", "above_valence_band_eV": null, "below_conduction_band_eV": null}, {"charges": "0/-1", "above_valence_band_eV": 1.6, "below_conduction_band_eV": 3.85}]}, "structure": {"cell": {"a": 4.98, "c": 7.11}, "sites": [["Ge", "4a", 0.1742, 0.1742, 0], ["O", "8b", 0.1671, 0.7742, 0.4573]], "relaxed_in": "r²SCAN", "starting_structure": "a calculated one from the Materials Project"}, "ground_state": {"method": "r²SCAN", "program": "our DFT code", "energy_above_hull_meV_per_atom": 72, "magnetic_order": "none"}, "notes_on_the_results": {"notes": ["VASP then ran HSE06 on four of the defect's structures and on the perfect cell, with the atoms held. Those are the states that were stable in r²SCAN or might become so, and the hybrid hasn't tested any other charge. The valence-band top is the perfect cell's highest level, moved by r²SCAN's step from its k-point to the true top, and the gap of 5.4 eV is HSE06's by our DFT code.", "The study in r²SCAN has these doubts. The closed shell at a charge of +1 came out unstable beside a stable open one, from whose structure it wasn't started. So a lower form or spin of it may have been missed, and its energy and levels aren't settled. By this method a hole also traps itself in the perfect crystal, by 0.70 eV, so no more than the rest of its depth binds it to the defect. The hybrid ran only on its structures, so a level beside a charge of +1 isn't settled here either.", "As the Fermi level rises through the gap, the defect's charge seems to go from +2 to 0, then −1. (+2/0) isn't settled, and came out 0.86 eV above the valence-band top and 4.59 eV below the conduction-band bottom. It takes more than one electron at once (negative U), and there the charge +1 lies 0.47 eV higher. (0/−1) lies 1.60 eV above the valence-band top and 3.85 eV below the conduction-band bottom.", "Counting from the valence-band top, the study from r²SCAN's energies, in the same gap, has (+2/0) unsettled at 0.36 eV; (0/−1) at 2.39 eV. That study's energy at a charge of 0 isn't plain r²SCAN's, whose self-interaction tends to spread a carrier. The trapped hole's energy is taken from its orbital, as calculated in the same structure without that carrier. Not all of that study's levels are settled.", "At a charge of −1, it has 4 O at 1.84 Å, where Ge had 4 O at 1.75 Å. At a charge of 0, with one unpaired electron and 86% of the atoms' spin on one O, it has 4 O at 1.79 to 1.98 Å, where Ge had 4 O at 1.75 Å. At a charge of +2, with one unpaired electron and 97% of the atoms' spin on two O, it has 4 O at 1.77 to 2.05 Å, where Ge had 4 O at 1.75 Å (of which 1 O is now 2.76 Å away), and lies 1.1 Å off the site, and one O atom has moved 1.2 Å off its site, and two O have formed a bond of 1.35 Å.", "At a charge of +2, HSE06 leaves a force of 1.6 eV/Å, net of any in the perfect cell, on an atom, so that state might gain up to some tenths of an eV by relaxing. With self-interaction taken out, the study in r²SCAN traps a hole 2.39 eV from the valence-band top, at a charge of 0. Methods can differ by half an eV or more on such a carrier, even on one structure.", "HSE06 often makes so wide a gap too narrow, by a few tenths of an eV or, in the widest, by over 2 eV, so levels may lie further from one edge or both than is given, and one just inside the true gap may be missed.", "The remaining notes are on the crystal's structure and ground state.", "The crystal lies 72 meV per atom above another structure of this formula, one from the Materials Project in space group P4_2/mnm."]}, "run_times": {"this_property": ["Our DFT code, r²SCAN single point (12 atoms, 64 k-points): 4 s on 4 vCPUs (AMD EPYC 9R45).", "Our DFT code, HSE06 single point (12 atoms, 32 k-points): 11 s on 16 vCPUs (AMD EPYC).", "Our DFT code, r²SCAN single point with band energies (12 atoms, 108 k-points, bands at 4 k-points): 6 s on 4 vCPUs (Intel Xeon 6975P-C).", "Our DFT code, r²SCAN DFPT Γ-point phonons, permittivity and Born charges with their ground state (12 atoms, 64 k-points, further k-points of its own for the field's response): 24 s on 16 vCPUs (AMD EPYC).", "pydefect, finite-size charge corrections, 33 runs: 2 to 3 s each on 4 vCPUs, summing to 83 s.", "Its runs, timed or not, include those on the perfect crystal, and the semilocal search for the defect's structures."]}}